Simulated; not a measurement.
{"reaction": "BMe3(AsH3) → BMe3 + AsH3", "what": "Loss of AsH3 from (arsine)trimethylboron as a neutral molecule, in the gas", "ligands": {"Me": "methyl", "AsH3": "arsine"}, "about": "Each species is calculated as one uncharged molecule in vacuum, in its lowest form found, whatever its form in a real solid, liquid or vapour. Molecules are chosen to fill series, and some have never been made.", "series": ["Loss of AsH3 from MMe3(AsH3) as a neutral molecule, in the gas", "Loss of L from BMe3L as a neutral molecule, in the gas", "Loss of AsH3 from B(AsH3)Z3 as a neutral molecule, in the gas"], "method": {"program": "The DFT code, in Gaussian basis sets, with all electrons and scalar relativity (X2C).", "structures": "Shapes, conformers and spins were searched with the learned potential OrbMol-v2. The lowest few of each spin were then relaxed in PBE0-D3(BJ), which also gave the harmonic vibrations. That used x2c-TZVPPall on C and H, and the energies' basis on other atoms.", "energies": "Single points on those structures, each with a search for lower electronic states, in x2c-TZVPPall (quadruple zeta from K on) with added diffuse functions, and with no counterpoise correction. Open shells are unrestricted, and so is a singlet where that lowers it. Each species has the spin that is lowest in ωB97M-V, which is the main method. ωB97M(2) is a double hybrid.", "CCSD(T)": "On restricted Hartree–Fock orbitals, in x2c-TZVPPall, plus MP2's change on going to x2c-QZVPPall with added diffuse functions. Hf to Hg instead have cc-pwCVTZ-PP and cc-pwCVQZ-PP, with core potentials. The valence is correlated, with any shells just under it, and the rest is frozen. It isn't extrapolated to a complete basis.", "thermal_terms": "An ideal gas at 1 bar, of rigid rotors with PBE0-D3(BJ)'s unscaled harmonic vibrations. The entropy of modes under about 100 cm⁻¹ is damped by Grimme's formula. Only one conformer counts, so entropies and free energies of floppy molecules are rough. All the methods share these terms, and the spin–orbit shift.", "charges_and_bond_orders": "Intrinsic charges and spin populations come from the DFT code's own form of intrinsic atomic orbitals, and bond orders are Wiberg–Mayer indices in similar orbitals.", "spin_orbit_coupling": "Only degenerate radicals' first-order lowering is counted, from their PBE0 orbitals, or for a free atom from the DFT code's built-in PBE atom."}, "check_against_measurements": "On 25 measured binding enthalpies of neutral ligands (mostly CO on transition metals, and amines and ethers on group 13), ωB97M-V is off by a mean of 13 kJ/mol (12%), and misses the marks that were set beforehand. Its changes between like molecules are 52% off, and 23 of the 27 clear ones have the right sign. The other methods' mean errors are PBE0-D3(BJ) 14% (a miss), r²SCAN-D4 17% (a miss), ωB97M(2) 27% (a miss), CCSD(T) 9.9% on 18. CCSD(T)'s leaves out 2 cases with a free Cu atom or opposed spins, withheld by a rule made after this check showed that such values can be far off.", "check_of_the_search": "Of 139 random reactions that were searched again, with 2.5 times the effort and other random starts, 0 of 263 species and 2 of 32 saddles came out over 4 kJ/mol lower. The largest fall in a barrier was 41 kJ/mol (13%). The reaction enthalpies moved by a mean of 0.1 kJ/mol (0.04%). That leaves out 1 whose repeat hadn't ended.", "products_less_reactants": {"enthalpy_at_298_K_kJ_per_mol": {"ωB97M-V": 3.8, "PBE0-D3(BJ)": 4.6, "r²SCAN-D4": 3.1, "ωB97M(2)": 2.9, "CCSD(T)": 4.6}, "agreement": "The 5 values leave its sign open, as at least one is within 4 kJ/mol of zero. They span 2 kJ/mol.", "its_parts_kJ_per_mol": {"ωB97M-V electronic energy": 8.9, "spin–orbit shift": 0.0, "PBE0-D3(BJ) zero-point energy": -3.3, "heating to 298 K": -1.8}, "PBE0-D3(BJ)_entropy_at_298_K_J_per_mol_K": 98, "ωB97M-V_Gibbs_energy_at_1_bar_kJ_per_mol": {"298 K": -25, "500 K": -48, "700 K": -71}, "D3(BJ)_dispersion's_part_of_PBE0's_value_kJ_per_mol": 8.7}, "the_broken_bond_in_PBE0-D3(BJ)": {"ligand": "AsH3", "binds": "not bonded to the centre", "distances_Å": {"B–As": 3.572}, "bond_order": 0.02, "ligand's_intrinsic_charge_e": 0.02, "ligand's_Bader_charge_e": 0.01, "electronic_energy_to_part_the_unrelaxed_fragments_kJ_per_mol": 10, "their_relaxation_afterwards_kJ_per_mol": {"the rest": 0, "the ligand": 0}}, "ceilings_on_the_rate": {"method": "A rough ceiling, as no path was searched: the equilibrium constant, times the rate at which the two products would rejoin if every collision of hard spheres 5 Å across did so, and at most kT/h. A barrier to rejoining, a change of spin or the need to line up makes the real rate lower, perhaps by powers of ten. It's the forward rate alone, in the high-pressure limit, so a small molecule at a reactor's pressure can be far slower, and a surface far faster. The rates aren't checked against measurements, and an error of 10 kJ/mol changes one 8-fold at 300 °C. The methods share their entropies, whose error can be tenfold too, and isn't in the spread.", "200 °C": "In every method it's at the cap that kT/h sets, 10^13.0 per s, so the energies don't limit it.", "300 °C": "In every method it's at the cap that kT/h sets, 10^13.1 per s, so the energies don't limit it.", "400 °C": "In every method it's at the cap that kT/h sets, 10^13.1 per s, so the energies don't limit it."}, "species": [{"species": "BMe3(AsH3)", "name": "(arsine)trimethylboron", "formula": "C3H12AsB", "spin": "singlet", "starts_relaxed": {"by the learned potential": 32, "by DFT, until clearly higher": 5}, "in_PBE0-D3(BJ)": {"bonds_to_the_centre": [{"ligand": "Me", "count": 3, "distances_Å": {"B–C": 1.568}, "bond_order": 1.03, "relaxed_force_constant_N_per_m": 364, "ligand's_intrinsic_charge_e": -0.14}, {"ligand": "AsH3", "count": 1, "binds": "not bonded to the centre", "distances_Å": {"B–As": 3.572}, "bond_order": 0.02, "ligand's_intrinsic_charge_e": 0.02}], "angles_degrees": {"C–B–C": [120, 121]}, "centre's_charge_e": {"intrinsic": 0.39, "Bader": 2.01}, "dipole_moment_D": 0.2, "highest_filled_level_eV": -7.91, "orbital_gap_eV": 7.47, "zero_point_energy_kJ_per_mol": 356.0, "entropy_at_298_K_J_per_mol_K": 447, "strongest_harmonic_infrared_bands_[cm⁻¹,km/mol]": [[1181, 81], [1326, 260], [2199, 94], [2217, 180], [3127, 64]], "atoms_Å": "B 0.000 0.000 0.000; C 1.491 -0.086 0.478; H 2.176 0.590 -0.037; H 1.493 0.217 1.536; H 1.898 -1.099 0.461; C -0.570 1.330 -0.607; H -0.975 1.902 0.241; H 0.172 1.975 -1.083; H -1.412 1.179 -1.287; C -0.951 -1.229 0.203; H -0.848 -1.839 -0.706; H -2.009 -0.973 0.283; H -0.668 -1.879 1.035; As 1.044 -0.290 -3.404; H 0.132 0.713 -4.085; H 1.729 -0.644 -4.712; H 2.073 0.779 -3.088"}}, {"species": "BMe3", "name": "trimethylborane", "formula": "C3H9B", "spin": "singlet", "starts_relaxed": {"by the learned potential": 16, "by DFT, until clearly higher": 1}, "in_PBE0-D3(BJ)": {"bonds_to_the_centre": [{"ligand": "Me", "count": 3, "distances_Å": {"B–C": 1.568}, "bond_order": 1.03, "relaxed_force_constant_N_per_m": 368, "ligand's_intrinsic_charge_e": -0.14}], "angles_degrees": {"C–B–C": [120]}, "centre's_charge_e": {"intrinsic": 0.41, "Bader": 2.01}, "dipole_moment_D": 0.0, "highest_filled_level_eV": -8.5, "orbital_gap_eV": 8.29, "zero_point_energy_kJ_per_mol": 295.4, "entropy_at_298_K_J_per_mol_K": 322, "strongest_harmonic_infrared_bands_[cm⁻¹,km/mol]": [[985, 27], [1180, 108], [1324, 262], [3081, 29], [3124, 89]], "atoms_Å": "B 0.000 0.000 0.000; C 1.081 -0.205 -1.118; H 1.787 0.635 -1.079; H 0.628 -0.141 -2.113; H 1.655 -1.131 -1.052; C -0.105 -1.022 1.185; H 0.853 -1.059 1.718; H -0.892 -0.817 1.913; H -0.245 -2.036 0.796; C -0.974 1.227 -0.068; H -1.012 1.754 0.891; H -1.993 0.848 -0.220; H -0.764 1.949 -0.860"}}, {"species": "AsH3", "name": "arsine", "formula": "H3As", "smiles": "[AsH3]", "spin": "singlet"}], "notes_on_the_results": {"remarks": ["In the lowest form found, AsH3 is only loosely held, over 1.3 times the sum of the covalent radii from the centre."]}, "run_times": ["search over shapes, conformers and spins, with the learned potential OrbMol-v2, 3 runs (4 to 17 atoms): 18 to 117 s each on 4 vCPUs (AMD EPYC).", "PBE0-D3(BJ) relaxations and vibrations, in the DFT code (17 atoms): 253 s on 8 vCPUs (AMD EPYC).", "single points in four functionals, with PBE0's charges and bond orders, in the DFT code (17 atoms): 71 s on 8 vCPUs (AMD EPYC).", "PBE0-D3(BJ) relaxations and vibrations, in the DFT code, 2 runs (4 to 13 atoms): 20 to 25 s each on 4 vCPUs (AMD EPYC).", "single points in four functionals, with PBE0's charges and bond orders, in the DFT code, 2 runs (4 to 13 atoms): 11 to 42 s each on 4 vCPUs (AMD EPYC).", "CCSD(T) in a triple-zeta basis, and MP2 in a quadruple-zeta one, in the DFT code (17 atoms): 107 s on 16 vCPUs (AMD EPYC).", "CCSD(T) in a triple-zeta basis, and MP2 in a quadruple-zeta one, in the DFT code (13 atoms): 21 s on 8 vCPUs (AMD EPYC).", "CCSD(T) in a triple-zeta basis, and MP2 in a quadruple-zeta one, in the DFT code (4 atoms): 5 s on 4 vCPUs (AMD EPYC).", "PBE0-D3(BJ) single points of the two unrelaxed fragments, in the DFT code (13 atoms): 10 s on 4 vCPUs (AMD EPYC)."]}